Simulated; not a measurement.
{"property": "capture of carriers at a defect's level", "host": "α-quartz SiO₂", "formula": "SiO2", "space_group": "P3_221", "defect": "Zr on a site of Si next to an interstitial K", "symbol": "Zr_Si–K_i", "level": "(0/-1)", "method": "Every value is calculated by DFT, and not measured, in our plane-wave PAW DFT code. Each is under its method's name: the screened hybrid HSE06; DD-r²SCAN, which is r²SCAN with a share of 1/ε∞ = 0.417 of unscreened exact exchange; the middle-range hybrid HISS; or plain r²SCAN, whose gap is too narrow. The cell has 144 sites, on r²SCAN's lattice, with one mean-value k-point and smooth cutoffs centred on 510 eV (HSE06 and HISS) and 540 eV (DD-r²SCAN and r²SCAN). Each charge's start came from a search of many sites, shapes and spins in r²SCAN and HSE06, on an earlier build. HSE06 relaxed those starts. To find two states that a downhill path joins, one charge's structure is then given the other charge and relaxed. Each method relaxed both states at those spins, and followed each along the line through the minima, with closed shells kept unpolarised. Lower electronic states were searched for at both minima's structures, and not at the other points. The points take a looser SCF tolerance than the default, which moved a test's energy by under 0.2 meV. Where the carrier leaves its orbital on the defect, the difference of the two curves is extended as a straight line. Levels have Kumagai and Oba's correction (Phys. Rev. B 89, 195205), and count from that method's own band edges. The ions beyond the cell are added, as a second vibration that a point charge displaces, to the relaxation energies, Huang–Rhys factors, light, barriers and cross-sections. Cross-sections follow Alkauskas, Yan and Van de Walle (Phys. Rev. B 90, 075202), on each method's anharmonic curves. All take HSE06's electron–phonon coupling with the bands within 26 meV of the edge, uncorrected for the cell's charge, and a point charge's Sommerfeld factor at HSE06's harmonic mean mass. That analysis is by our own code. There is no spin–orbit coupling, dispersion term, vibrational entropy or narrowing of the gap by vibrations.", "lab_check": {"result": "This kind missed most of the marks that were set before it was compared with measurements. Only its levels passed. The figures are HSE06's, mostly for Si, Ge and GaN, and no gate oxide or silicon nitride was checked.", "levels": "Passed in HSE06 and DD-r²SCAN, and missed in the other two. 55 of 57 were found, and missed by 0.13 eV on average (10% of the gap), and by up to 0.67. DD-r²SCAN's missed by 0.13, HISS's by 0.18 and r²SCAN's by 0.28. Differences within a host missed by 0.14 eV, which is 90% of their mean size, though those over 0.2 eV had the right sign in 93% of pairs. The only three in oxides (Ga₂O₃ and ZnO) were all about 0.4 eV too shallow (34 to 71% of their depth). HSE06's gaps of GaN and AlN are 8% too narrow, and the other hybrids' 5 to 16% too wide. Oxides' gaps may be further off.", "relaxation_energies": "Missed. 20 were too large by 0.17 eV on average (53% of the measured mean), as an offset and not a factor, and the other hybrids' were larger still. In GaN about 0.07 eV of that comes from how the measured ones are defined. Changes within a host were good to 28%, and those over 0.1 eV had the right sign in 96% of pairs. Ten phonon energies were 37% too low, largely as they leave out the ions beyond the cell.", "light": "Missed. All 16 energies were too low, by 0.45 eV on average (17%; DD-r²SCAN's missed by 12% and HISS's by 11%) and by up to 1.3 in ZnO, though changes over 0.2 eV within a host all had the right sign. Ten widths in GaN were within 11% on average, but their order was unreliable.", "cross_sections": "Missed badly. 30 of 44 got a value. The 16 that release under three times their relaxation energy were off by a median factor of 10, and by up to 10⁵. The other 14 were off by a median factor of about 6,000, and by up to 10¹⁰ or more, nearly all too low, as were all 7 at attractive centres.", "barriers": "Missed. The cross-sections' own had a value for only 11, which missed by 0.02 eV on average, or as much as their size. Of the 16 classical barriers on the curves, 8 were under 0.1 eV, and the rest were 0.12 to 2.3 eV. So a high barrier or a small cross-section here doesn't show that the real capture is slow."}, "known_error": "A random sample, of 69 levels of 25 defects, was repeated in HSE06 in a cell about twice as large, at one k-point. In gaps over 2 eV the levels moved by 0.3% of the gap on average, the relaxation energies by 1.5% of their mean and the barriers by 5% of theirs. In narrower gaps those were 1.3%, 7% and 27%, the last mostly in a few cases. Cross-sections typically moved under twofold, but at worst by over 10⁵ (in Ge). By the later, fuller set of those repeats, about one in nine distances between the minima, and one in seven Huang–Rhys factors, moved by 10% or more. Searching 26 crossings in all coordinates changed their barriers by about 20% of their mean, and lowered 5 by over 0.1 eV. In a small cell, VASP's HSE06 repeated 172 sums of the two relaxation energies to 0.3% of their mean in the wider gaps, and to 0.5% in the narrower. In one more it ended in another electronic state, and was 55% higher. A barrier that rests on an extended curve is rough. Searching 61 defects again, with three times the random moves, found a lower state at 7 of their 183 stable charges (4%).", "definitions": "Q is the mass-weighted distance along the straight line from the higher charge's minimum (x = 0) to the lower's (x = 1). A charge's relaxation energy is its energy at the other's structure above its own minimum. Its phonon energy is from the cell's curvature along Q about that minimum, and its Huang–Rhys factor counts the phonons in its relaxation. A barrier on the curves is the least classical energy at which the two states meet, with the carrier at its band's edge. Tunnelling or a crossing off the line can make a real activation energy far lower, and a repulsive centre's field adds to it. Marcus's is (released − λ)²/4λ, for the mean relaxation energy λ, where the two are within twofold. A capture is inverted if it releases more than the final charge's relaxation energy. Light's energies are vertical ones, between the level and that band's edge. They're given where they lie in the gap and both charges keep the carrier on the defect, and don't show that it glows. A width is at half height, for a Gaussian. It takes one vibration along the line for all those in the cell, and so is narrower than they would give wherever soft and stiff ones both take part. A cross-section is for direct capture by many phonons alone, into one final structure, and is the coefficient over √(3kT/m), with the density-of-states mass. It leaves out capture through excited or hydrogen-like states, other vibrations, Auger capture and light, so a real one can be far larger. The carrier is taken to be in its band, though many oxides trap holes by themselves. A host's atom between the sites, with an empty site beside it, has sometimes just swung aside by about 1 Å, with its bonds whole. A small v is a vacancy.", "notes_with_values_in_HSE06_unless_they_name_another_method": ["Some of these results are doubtful; see the notes after them."], "band_gap_eV": {"HSE06": 7.82, "DD-r²SCAN": 10.58, "HISS": 8.97, "r²SCAN": 6.61}, "level_above_valence_band_eV": {"HSE06": 4.27, "DD-r²SCAN": 6.13, "HISS": 5.04, "r²SCAN": 3.51}, "distance_between_the_minima_u½Å": {"HSE06": 4.25, "DD-r²SCAN": 4.52, "HISS": 4.58, "r²SCAN": 3.82}, "longest_move_of_an_atom_Å": {"HSE06": 0.3, "DD-r²SCAN": 0.35, "HISS": 0.34, "r²SCAN": 0.27}, "part_of_each_relaxation_energy_from_ions_beyond_the_cell_eV": 0.33, "states": [{"charge": 0, "net_spin_μB": 1, "structure_in_HSE06": "One O lies between the sites, with 1 Si at 1.79 Å and 1 Zr at 1.89 Å. One O lies between the sites, with 1 Si at 1.60 Å, 1 Zr at 2.11 Å and 1 K at 2.51 Å. One K lies between the sites, with 9 O at 2.51 to 3.05 Å and 3 Si at 2.97 to 3.08 Å. One Zr lies 0.79 Å from a 4-fold site of Si, with 4 O at 1.89 to 2.11 Å. A 2-fold site of O is empty, 4.18 Å from the O, 1.06 Å from the O and 1.48 Å from the K. A 2-fold site of O is empty, 2.41 Å from the O, 1.93 Å from the O and 3.84 Å from the K. The two empty sites are 2.65 Å apart. Only an atom's twelve nearest neighbours are counted, and others may be as near as the last.", "relaxation_energy_eV": {"HSE06": 1.46, "DD-r²SCAN": 1.6, "HISS": 1.59, "r²SCAN": 1.37}, "phonon_energy_meV": {"HSE06": 23, "DD-r²SCAN": 23, "HISS": 23, "r²SCAN": 24}, "Huang_Rhys_factor": {"HSE06": 52.0, "DD-r²SCAN": 58.0, "HISS": 58.0, "r²SCAN": 46.0}}, {"charge": -1, "net_spin_μB": 0, "structure_in_HSE06": "One O lies between the sites, with 1 Si at 1.73 Å and 1 Zr at 1.89 Å. One O lies between the sites, with 2 Si at 1.58 to 1.70 Å. One K lies between the sites, with 9 O at 2.44 to 3.08 Å and 3 Si at 2.99 to 3.05 Å. One Zr lies 0.84 Å from a 4-fold site of Si, with 4 O at 1.89 to 2.16 Å. A 2-fold site of O is empty, 2.54 Å from the O, 4.58 Å from the O and 3.82 Å from the K. A 2-fold site of O is empty, 1.30 Å from the O, 1.07 Å from the O and 5.53 Å from the K. The two empty sites are 3.58 Å apart. Only an atom's twelve nearest neighbours are counted, and others may be as near as the last.", "relaxation_energy_eV": {"HSE06": 1.58, "DD-r²SCAN": 1.69, "HISS": 1.68, "r²SCAN": 1.51}, "phonon_energy_meV": {"HSE06": 26, "DD-r²SCAN": 25, "HISS": 25, "r²SCAN": 27}, "Huang_Rhys_factor": {"HSE06": 51.0, "DD-r²SCAN": 56.0, "HISS": 57.0, "r²SCAN": 46.0}}], "electron_capture": {"reaction": "Zr_Si–K_i(0) + e⁻ → Zr_Si–K_i(-1)", "centre": "neutral", "energy_released_eV": {"HSE06": 3.56, "DD-r²SCAN": 4.45, "HISS": 3.93, "r²SCAN": 3.1}, "Marcus's_barrier_eV": {"HSE06": 0.68, "DD-r²SCAN": 1.2, "HISS": 0.81, "r²SCAN": 0.48}, "emitted_light_eV": {"HSE06": 1.97, "DD-r²SCAN": 2.76, "HISS": 2.25, "r²SCAN": 1.59}, "its_width_at_0_K_eV": {"HSE06": 0.62, "DD-r²SCAN": 0.62, "HISS": 0.62, "r²SCAN": 0.62}, "absorbed_light_that_frees_the_carrier_eV": {"HSE06": 5.02, "DD-r²SCAN": 6.05, "HISS": 5.52, "r²SCAN": 4.47}, "direct_multiphonon_cross_section_at_300_K_cm²": {"HSE06": 3.2e-20, "DD-r²SCAN": "under 1e-24", "HISS": 1.3e-21, "r²SCAN": 2.2e-18}, "in_HSE06": {"coupling_eV_per_u½Å": 0.036, "coupling_taken_at": "Zr_Si–K_i(-1)", "Sommerfeld_factor_at_300_K": 1.0, "coefficient_at_300_K_cm³_per_s": 5.4e-13, "cross_section_cm²": {"150 K": 5.2e-21, "450 K": 1.9e-19}, "its_activation_energy_near_300_K_eV": 0.1}}, "hole_capture": {"reaction": "Zr_Si–K_i(-1) + h⁺ → Zr_Si–K_i(0)", "centre": "attractive", "energy_released_eV": {"HSE06": 4.27, "DD-r²SCAN": 6.13, "HISS": 5.04, "r²SCAN": 3.51}, "barrier_rests_on_an_extended_curve_in": "HSE06, HISS and r²SCAN", "barrier_on_the_curves_eV": {"DD-r²SCAN": "over 2.5", "HISS": "over 2.5"}, "Marcus's_barrier_eV": {"HSE06": 1.24, "DD-r²SCAN": "over 2.5", "HISS": 1.78, "r²SCAN": 0.74}, "emitted_light_eV": {"HSE06": 2.8, "DD-r²SCAN": 4.53, "HISS": 3.46, "r²SCAN": 2.13}, "its_width_at_0_K_eV": {"HSE06": 0.6, "DD-r²SCAN": 0.61, "HISS": 0.61, "r²SCAN": 0.6}, "absorbed_light_that_frees_the_carrier_eV": {"HSE06": 5.85, "DD-r²SCAN": 7.82, "HISS": 6.73, "r²SCAN": 5.01}, "doubts_on_the_cross_section": "An attractive centre often captures much faster through its hydrogen-like states.", "direct_multiphonon_cross_section_at_300_K_cm²": {"HSE06": "under 1e-24", "DD-r²SCAN": "under 1e-24", "HISS": "under 1e-24", "r²SCAN": 1.1e-21}, "in_HSE06": {"coupling_eV_per_u½Å": 0.015, "coupling_taken_at": "Zr_Si–K_i(-1)", "Sommerfeld_factor_at_300_K": 63.0}}, "agreement_between_methods": {"the_level_lies": {"in the gap's upper half": "HSE06, DD-r²SCAN, HISS and r²SCAN"}, "the_lower_barrier_on_the_curves_is": {"the electron's": "HSE06, DD-r²SCAN, HISS and r²SCAN"}, "the_electron's_capture_is": {"inverted": "HSE06, DD-r²SCAN, HISS and r²SCAN"}, "the_hole's_capture_is": {"inverted": "HSE06, DD-r²SCAN, HISS and r²SCAN"}, "range_of_λ_among_the_hybrids_as_percent_of_its_mean": 8}, "atoms_in_HSE06": {"orbital_that_takes_the_carrier": "By Löwdin's projections at x = 0.5 and one k-point, which can make like atoms differ, it has 43% on Si3 (mostly p), 25% on Zr1 (mostly d), 6% on O6 (mostly p), 6% on O5 (mostly p) and 5% on O7 (mostly p), and 2% on the half of the atoms that is furthest from the defect.", "bonds_and_near_distances_that_change_most_Å_from_0_to_-1": ["O5–Zr1 2.909 → 3.207", "Zr1–Si3 2.83 → 2.67", "O9–K1 3.222 → 3.079", "O8–K1 3.050 → 3.173", "O1–K1 2.511 → 2.436", "O2–Si2 1.792 → 1.729", "O7–Si3 1.590 → 1.652"], "columns": "atom | place at x = 0, in Å from the defect's middle | move to x = 1, in Å | moments at x = 0 and 1, in μB | Bader charges likewise", "nearest_atoms": ["O1 | 0.79 0.72 0.82 | -0.09 0.04 0.03 | 0.01 0.00 | -1.57 -1.59", "K1 | -1.61 1.13 1.41 | -0.05 -0.01 -0.11 | 0.00 0.00 | 0.84 0.84", "Zr1 | 0.02 -0.65 -0.60 | 0.05 -0.06 0.00 | 0.23 0.00 | 2.56 2.53", "O2 | -0.23 -1.47 -2.28 | -0.19 -0.20 0.12 | 0.04 0.00 | -1.39 -1.43", "Si1 | 1.32 1.87 1.78 | -0.08 0.02 0.03 | 0.00 0.00 | 3.33 3.33", "Si2 | -1.46 -2.19 -3.35 | -0.07 -0.07 0.01 | 0.00 0.00 | 3.35 3.35", "Si3 | 2.41 -0.13 -2.02 | -0.06 -0.01 0.15 | 0.43 0.00 | 2.61 1.99", "O3 | -0.94 -1.72 0.72 | 0.18 -0.04 0.14 | 0.01 0.00 | -1.52 -1.54", "O4 | -1.44 0.58 -1.04 | 0.06 -0.03 -0.07 | 0.01 0.00 | -1.49 -1.51", "O5 | 1.51 1.17 -2.31 | 0.24 0.14 -0.12 | 0.07 0.00 | -1.67 -1.68", "O6 | 3.74 0.21 -1.19 | 0.10 0.04 -0.06 | 0.07 0.00 | -1.67 -1.69", "O7 | 2.57 -1.05 -3.30 | 0.01 0.04 0.06 | 0.05 0.00 | -1.67 -1.68", "O8 | -1.45 0.26 4.33 | -0.01 0.02 0.03 | 0.00 0.00 | -1.67 -1.68", "O9 | -3.77 -0.33 -0.49 | 0.06 0.00 0.00 | 0.00 0.00 | -1.68 -1.68"]}, "curves_in_HSE06": {"columns": "x | Q in u½Å | the cell's energy in eV above its own minimum, of Zr_Si–K_i(0) | of Zr_Si–K_i(-1). Brackets mark a point that the curve leaves out, as one charge's electrons are changing their state there or before it, and a dash one that wasn't obtained.", "points": ["-1.41 | -6.00 | 2.624 | (6.336)", "-1.07 | -4.53 | 1.422 | 4.779", "-0.72 | -3.05 | 0.615 | 3.399", "-0.35 | -1.50 | 0.145 | 2.193", "0.00 | 0.00 | 0.000 | 1.250", "0.25 | 1.06 | 0.070 | 0.727", "0.50 | 2.13 | 0.280 | 0.335", "0.75 | 3.19 | 0.632 | 0.087", "1.00 | 4.25 | 1.130 | 0.000", "1.32 | 5.61 | 1.987 | 0.152", "1.63 | 6.94 | 3.048 | 0.610", "1.95 | 8.30 | (4.231) | 1.406", "2.28 | 9.71 | – | 2.602"]}, "host_crystal": {"primitive_cell_Å": ["4.9192 0.0000 0.0000", "-2.4596 4.2602 0.0000", "0.0000 0.0000 5.4160"], "supercell_matrix": [[-2, 1, 0], [-2, -3, 0], [2, 1, 2]], "nearest_image_Å": 13, "means_over_directions_in_r²SCAN": {"optical_permittivity": 2.4, "static_permittivity": 4.5, "mean_longitudinal_optical_phonon_meV": 124}, "masses_of_one_band_and_valley_in_HSE06": {"electron": {"density_of_states": 0.49, "harmonic_mean": 0.49}, "hole": {"density_of_states": 4.2, "harmonic_mean": 3.0}}}, "notes_on_the_results": {"notes_with_values_in_HSE06_unless_they_name_another_method": ["This Zr_Si–K_i(0) lies 2.15 eV above the lowest that was found at that charge, and so is metastable. The level between the two charges' lowest states is at 6.42 eV from the valence band's edge.", "Zr_Si–K_i(0) is never the lowest charge (a negative U), by at least 0.07 eV: +1 and -1 are equal at 6.49 eV from the valence band's edge.", "A level that involves a strongly relaxed state can depend on the cell. "]}, "run_times": ["HSE06 relaxation and search for lower electronic states in our DFT code, 4 runs (145 atoms): 25 to 29 s each on one H100.", "HSE06 in our DFT code: both charges' relaxations, the points of both curves, and the searches for lower electronic states (145 atoms): 122 s on one H100.", "HSE06 relaxation of the perfect supercell, and band edges in the primitive cell, in our DFT code (144 atoms): 15 s on one H200.", "HSE06 electron–phonon couplings with the band edges in our DFT code (145 atoms): 108 s on one H100.", "DD-r²SCAN in our DFT code: both charges' relaxations, the points of both curves, and the searches for lower electronic states (145 atoms): 201 s on one H100.", "DD-r²SCAN relaxation of the perfect supercell, and band edges in the primitive cell, in our DFT code (144 atoms): 14 s on one H200.", "HISS in our DFT code: both charges' relaxations, the points of both curves, and the searches for lower electronic states (145 atoms): 186 s on one H100.", "HISS relaxation of the perfect supercell, and band edges in the primitive cell, in our DFT code (144 atoms): 24 s on one H200.", "r²SCAN in our DFT code: both charges' relaxations, the points of both curves, and the searches for lower electronic states (145 atoms): 550 s on 32 vCPUs (AMD EPYC 9755).", "r²SCAN relaxation of the perfect supercell, and band edges in the primitive cell, in our DFT code (144 atoms): 10 s on 32 vCPUs (AMD EPYC)."]}